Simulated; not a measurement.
{"formula": "NbO2", "space_group": "I4_1/a", "property": "Seebeck coefficient against doping and temperature", "of": {"carriers": "holes"}, "method": {"name": "Boltzmann equation at a constant relaxation time, on r²SCAN's bands with spin–orbit coupling", "program": "The DFT code and BoltzTraP2 26.3.1", "known_error": "In our tests on 18 doped crystals with gaps under 1 eV in r²SCAN, it missed 76 measured coefficients by 24 μV/K in the median, and nine in ten by under 100."}, "notes": ["BoltzTraP2 interpolated the bands from 76 k-points that symmetry leaves distinct, and misses further points near the edges by about 4 meV.", "Each mass is that of one parabolic band with as many holes and the same conductivity or Seebeck coefficient. Those are of the holes alone, and count the undoped crystal's own among them.", "The values without an axis are for grains of all orientations side by side.", "While one sign of carrier conducts, the coefficient depends on how the relaxation time changes with energy, and not on its length. The second set of values has scattering in proportion to the density of states, which in doped crystals missed measurements by more, nearly always falling short, and sometimes had the wrong sign.", "Doping only moves the Fermi level in the static crystal's bands, which is crude at 10²¹ per cm³. Phonon drag and polarons are left out, and whether the crystal can be so doped or so heated isn't calculated."], "caution": "Some of these results are doubtful; see the notes after them.", "structure": {"origin_choice": 2, "cell": {"a": 13.728, "c": 5.99}, "sites": [["Nb", "16f", 0.1139, 0.1244, 0.4736], ["Nb", "16f", 0.1251, 0.3845, 0.2206], ["O", "16f", 0.0127, 0.3742, 0.9897], ["O", "16f", 0.0259, 0.3757, 0.5032], ["O", "16f", 0.1251, 0.0129, 0.2572], ["O", "16f", 0.125, 0.0238, 0.7486]], "relaxed_in": "r²SCAN", "starting_structure": "a measured one from the Crystallography Open Database"}, "values": {"net_doping_per_cm3": [1e+18, 1e+19, 1e+20, 1e+21], "seebeck_coefficient_microvolt_per_K": {"300 K": [736, 538, 342, 175], "600 K": [-97, 560, 436, 244], "900 K": [-205, -132, 327, 274]}, "seebeck_coefficient_with_scattering_by_density_of_states_microvolt_per_K": {"300 K": [671, 473, 278, 110], "600 K": [-245, 482, 390, 206], "900 K": [-281, -225, 256, 262]}, "seebeck_coefficient_by_axis_microvolt_per_K": {"a": {"300 K": [786, 588, 396, 243], "600 K": [-263, 561, 484, 287], "900 K": [-261, -195, 316, 304]}, "c": {"300 K": [715, 517, 320, 140], "600 K": [172, 559, 396, 201], "900 K": [-84, -4, 342, 232]}}, "conductivity_over_relaxation_time_1e18_per_ohm_m_s": {"300 K": [0.0038, 0.038, 0.37, 3.3], "600 K": [0.014, 0.032, 0.3, 2.9], "900 K": [0.23, 0.21, 0.31, 2.5]}, "conductivity_over_relaxation_time_by_axis_1e18_per_ohm_m_s": {"a": {"300 K": [0.0017, 0.016, 0.16, 1.7], "600 K": [0.013, 0.023, 0.21, 2.1], "900 K": [0.23, 0.21, 0.27, 2.2]}, "c": {"300 K": [0.0081, 0.081, 0.79, 6.4], "600 K": [0.016, 0.051, 0.49, 4.4], "900 K": [0.21, 0.21, 0.4, 3.2]}}, "undoped_seebeck_coefficient_microvolt_per_K": {"600 K": -313, "900 K": -212}, "undoped_seebeck_coefficient_with_scattering_by_density_of_states_microvolt_per_K": {"600 K": -413, "900 K": -286}, "undoped_seebeck_coefficient_by_axis_microvolt_per_K": {"a": {"600 K": -442, "900 K": -268}, "c": {"600 K": -57, "900 K": -92}}, "undoped_conductivity_over_relaxation_time_1e18_per_ohm_m_s": {"600 K": 0.015, "900 K": 0.23}, "undoped_conductivity_over_relaxation_time_by_axis_1e18_per_ohm_m_s": {"a": {"600 K": 0.015, "900 K": 0.23}, "c": {"600 K": 0.015, "900 K": 0.22}}, "undoped_carriers_of_each_sign_per_cm3": {"600 K": 1.4e+18, "900 K": 2.6e+19}, "fermi_level_below_the_valence_band_top_eV": {"300 K": [-0.16, -0.1, -0.04, 0.03], "600 K": [-0.35, -0.26, -0.15, -0.02], "900 K": [-0.37, -0.36, -0.26, -0.08]}, "conductivity_mass_in_electron_masses": {"300 K": [7.4, 7.4, 7.6, 8.7], "600 K": [9.4, 9.4, 9.4, 9.8], "900 K": [11, 11, 11, 11]}, "seebeck_mass_in_electron_masses": {"300 K": [6.5, 6.5, 6.6, 7.7], "600 K": [6.9, 6.9, 6.9, 6.9], "900 K": [6.1, 6.1, 6.1, 6.0]}, "highest_power_factor_over_relaxation_time_1e10_W_per_m_K2_s": {"300 K": 10, "600 K": 17, "900 K": 19}, "doping_at_that_power_factor_per_cm3": {"300 K": 1e+21, "600 K": 1e+21, "900 K": 1e+21}, "seebeck_coefficient_at_that_power_factor_microvolt_per_K": {"300 K": 175, "600 K": 244, "900 K": 274}, "gap_of_these_bands_eV": 0.7}, "ground_state": {"method": "r²SCAN", "program": "dft", "energy_above_hull_meV_per_atom": 0, "magnetic_order": "none"}, "notes_on_the_results": {"notes": ["The undoped crystal's own electrons and holes change the coefficient by 10 μV/K or more up to 10¹⁹ per cm³ at 600 K and up to 10²⁰ at 900 K, and the second set's often at heavier doping and lower temperature too. Those values, of which some even have their sign reversed, hang on the gap, and on giving electrons and holes the same relaxation time. r²SCAN usually makes a gap too narrow. HSE06 gives these bands a gap of 1.49 eV.", "The holes are so heavy that they may hop rather than move in bands, which the calculation assumes.", "The bands have a gap of 0.70 eV, against a gap of 0.71 eV without spin–orbit coupling.", "Within 0.3 eV of their top, the valence bands have maxima at the zone-boundary point k = (0.5, 0, 0.5) (one valley), at the zone-boundary point k = (0.5, 0.5, 0.5) (one valley, 0.06 eV lower), at a point near k = (0, 0, 0.22) (2 valleys, shared by 2 bands, 0.09 eV lower), at a point near k = (0.99, 0, 0.35) (2 valleys, 0.10 eV lower) and further off at other points. Here k is in the reciprocal axes of the conventional cell. Valleys with a barrier of under 15 meV between them count as one.", "The undoped values hang on the gap, and the coefficient above all on the assumption that electrons and holes have the same relaxation time. At 300 K the gap is too wide for the sums to give them.", "The highest power factor is sought among the dopings of 10¹⁷ to 10²¹ per cm³ that give the coefficient the carriers' own sign, and leave the Fermi level within 0.5 eV of the gap. At 300, 600 and 900 K it is still rising at one of those limits.", "The remaining notes are on the crystal's structure and ground state.", "At its size, the gap in r²SCAN is typically 20 to 40% too narrow, by our tests, and can be under half the real one."]}, "run_times": {"this_property": ["r²SCAN+SOC single point with band energies, 3 runs (48 atoms, 45 k-points): from 4.8 min (bands at 15 k-points) to 22 min (bands at 79 k-points) on 16 vCPUs (AMD EPYC), summing to 38 min.", "BoltzTraP2, band interpolation and Boltzmann transport (48 atoms, 22 bands, 76 irreducible k-points): 5 s on 4 vCPUs (Intel Xeon).", "BoltzTraP2, band interpolation and search for valleys (48 atoms, 22 bands, 76 irreducible k-points): 4 s on 4 vCPUs (Intel Xeon).", "Together these used 10 vCPU-hours."]}}